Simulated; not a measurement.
{"formula": "YAg2Cl5", "space_group": "C2/c", "property": "electric field gradients and quadrupole couplings", "method": {"name": "r²SCAN+rVV10", "program": "dft", "known_error": "In our tests on 74 crystals, 83 quadrupole couplings of various elements lay typically 10% from the measured ones, and within 25% four times in five, though small ones can be far off."}, "notes": ["The gradients are for atoms at rest. Vzz is the tensor's principal value of largest size. A coupling is the size of eQVzz/h, for the isotope's tabulated quadrupole moment Q (Stone, IAEA, INDC(NDS)-0833, 2021). A site's number counts its element's sites in the structure's order.", "The remaining notes are on the crystal's structure and ground state.", "r²SCAN+rVV10 puts Cu's and Ag's filled d levels too high, so such a compound's gap is typically 1 to 2 eV too narrow, and can close."], "caution": "Some of these results are doubtful; see the notes after them.", "structure": {"cell": {"a": 12.637, "b": 6.972, "c": 9.687, "beta": 110.28}, "sites": [["Ag", "8f", 0.1203, 0.4684, 0.1966], ["Y", "4a", 0, 0, 0], ["Cl", "4e", 0, 0.8333, 0.25], ["Cl", "8f", 0.0926, 0.3212, 0.4503], ["Cl", "8f", 0.2001, 0.1423, 0.1339]], "relaxed_in": "r²SCAN+rVV10", "starting_structure": "a calculated one from the Alexandria database"}, "values": {"sites": {"Ag": {"Vzz_1e21_V_per_m2": 3.12, "asymmetry": 0.98}, "Y": {"Vzz_1e21_V_per_m2": 4.66, "asymmetry": 0.84}, "Cl1": {"Vzz_1e21_V_per_m2": -5.87, "asymmetry": 0.73, "Vzz_axis": "at 87° to its shortest bond (to Y)", "isotope": "35Cl", "quadrupole_coupling_size_MHz": 11.6, "highest_NQR_line_MHz": 6.3}, "Cl2": {"Vzz_1e21_V_per_m2": -2.68, "asymmetry": 0.7, "Vzz_axis": "at 82° to its shortest bond (to Y)", "isotope": "35Cl", "quadrupole_coupling_size_MHz": 5.3, "highest_NQR_line_MHz": 2.86}, "Cl3": {"Vzz_1e21_V_per_m2": -6.37, "asymmetry": 0.92, "Vzz_axis": "at 79° to its shortest bond (to Ag)", "isotope": "35Cl", "quadrupole_coupling_size_MHz": 12.6, "highest_NQR_line_MHz": 7.12}}}, "ground_state": {"method": "r²SCAN+rVV10", "program": "dft", "energy_above_hull_meV_per_atom": 34, "magnetic_order": "none"}, "notes_on_the_results": {"notes": ["By Löwdin's projections, Cl1's p orbital along the axis of Vzz holds 1.89 electrons, and the two across it 1.80 each on average; Cl2's p orbital along the axis of Vzz holds 1.87 electrons, and the two across it 1.83 each on average; Cl3's p orbital along the axis of Vzz holds 1.90 electrons, and the two across it 1.82 each on average. These counts move charge from anions to cations, so they compare only between sites with like neighbours, and to about 0.03 electron. In our tests an imbalance of under 0.2 electron followed the gradient poorly.", "Where the asymmetry is near 1, Vzz's sign and axis say little."]}, "run_times": {"this_property": ["r²SCAN+rVV10 single point with electric field gradients (16 atoms, 98 k-points): 17 s on 16 vCPUs (Intel Xeon).", "r²SCAN+rVV10 single point (16 atoms, 98 k-points): 21 s on 16 vCPUs (Intel Xeon).", "Together these used 10 vCPU-minutes."]}}